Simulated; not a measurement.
{"formula": "C9H10ClFO2S", "space_group": "P-1", "property": "band gap", "method": {"name": "HSE06, without phonons or spin–orbit coupling, but for the values that name the coupling", "program": "dft", "known_error": "In our tests on crystals of molecules or rare-gas atoms, HSE06's gap was 2 to 4.6 eV narrower than our G₀W₀'s and 3.8 narrower than one measured band gap, though 0.3 above one edge of absorption."}, "notes": ["Coordinates of k are in the reciprocal axes of the conventional cell."], "values": {"band_gap_eV": 4.91, "gap_type": "indirect", "valence_top_at": "Γ", "conduction_bottom_at": "zone-boundary point k = (0.5, 0.5, 0)", "least_direct_gap_eV": 4.97, "least_direct_gap_at": "zone-boundary point k = (0.5, 0, 0.5)", "band_gap_with_spin_orbit_eV": 4.91}, "structure": {"cell": {"a": 5.638, "b": 7.609, "c": 11.733, "alpha": 74.09, "beta": 87.01, "gamma": 88.74}, "sites": [["C", "2i", 0.068, 0.187, 0.0837], ["C", "2i", 0.1067, 0.5564, 0.801], ["C", "2i", 0.1078, 0.3545, 0.2277], ["C", "2i", 0.146, 0.7221, 0.9443], ["C", "2i", 0.197, 0.2272, 0.1707], ["C", "2i", 0.2083, 0.22, 0.4592], ["C", "2i", 0.2366, 0.5952, 0.8884], ["C", "2i", 0.2435, 0.103, 0.6765], ["C", "2i", 0.3399, 0.2403, 0.5647], ["H", "2i", 0.0153, 0.2229, 0.4736], ["H", "2i", 0.0543, 0.1238, 0.6924], ["H", "2i", 0.1338, 0.0894, 0.0374], ["H", "2i", 0.1697, 0.4553, 0.7571], ["H", "2i", 0.2667, 0.0957, 0.4355], ["H", "2i", 0.28, 0.9628, 0.6733], ["H", "2i", 0.3058, 0.3781, 0.575], ["H", "2i", 0.3657, 0.1587, 0.1931], ["H", "2i", 0.3254, 0.715, 0.4169], ["H", "2i", 0.4034, 0.5256, 0.9137], ["O", "2i", 0.1566, 0.5752, 0.3633], ["O", "2i", 0.4152, 0.7871, 0.4579], ["S", "2i", 0.2815, 0.415, 0.3337], ["Cl", "2i", 0.388, 0.1334, 0.8032], ["F", "2i", 0.2701, 0.7572, 0.0306]], "relaxed_in": "r²SCAN+rVV10", "starting_structure": "a measured one from the Crystallography Open Database"}, "ground_state": {"method": "r²SCAN+rVV10", "program": "dft", "energy_above_hull_meV_per_atom": 240, "band_gap_eV": 3.95, "magnetic_order": "none"}, "notes_on_the_results": {"notes": ["Spin–orbit coupling doesn't change the gap in r²SCAN on this structure, and so is taken not to change HSE06's.", "The remaining notes are on the crystal's structure and ground state.", "Its volume ends 7% smaller than in the measured structure from which it began. The calculation leaves out thermal and zero-point expansion."]}, "run_times": {"this_property": ["HSE06 single point with band energies (48 atoms, 18 k-points, bands at 8 k-points): 29 s on 16 vCPUs (AMD EPYC).", "r²SCAN single point, 2 runs (48 atoms): 6 s (24 k-points) and 12 s (96 k-points) on 16 vCPUs (AMD EPYC).", "r²SCAN single point with band energies, 2 runs (48 atoms, 24 k-points): 11 s (bands at 89 k-points) and 20 s (bands at 110 k-points) on 16 vCPUs (AMD EPYC).", "r²SCAN+SOC single point with band energies (48 atoms, 24 k-points, with a search for the band edges over many further k-points): 38 s on 16 vCPUs (Intel Xeon).", "Together these used 31 vCPU-minutes.", "Of these, the runs added for a study of the band edges with spin–orbit coupling (methods run: r²SCAN, r²SCAN+SOC) used 23 vCPU-minutes.", "A calculation may also rest on runs that weren't added for it."]}}